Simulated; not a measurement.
{"formula": "Rb3HClF", "space_group": "P2_1/m", "property": "spin–orbit splittings at the band edges", "method": {"name": "r²SCAN with spin–orbit coupling", "program": "dft", "known_error": "In our tests on 11 semiconductors with no atom heavier than tellurium, r²SCAN's split-off energies were typically 5% under the measured ones (in Carrier and Wei, arXiv:cond-mat/0403409), while its gaps are usually too narrow, and its spin splittings have had only one test against measurement (Sakano et al., arXiv:1205.3005)."}, "notes": ["The bands, and so the gap, were made self-consistent with spin–orbit coupling, with no atom moved.", "The crystal has an inversion, which with time reversal keeps every level twofold, so no band's spins are split.", "Coordinates of k are in the reciprocal axes of the conventional cell.", "The remaining notes are on the crystal's structure and ground state.", "The gap in r²SCAN+rVV10 is typically 20 to 30% too narrow, by our tests."], "values": {"r²SCAN_gap_without_the_coupling_eV": 3.89, "r²SCAN_gap_with_the_coupling_eV": 3.89, "valence_top_at": "near k = (0, 0.38, 0.04)", "conduction_bottom_at": "zone-boundary point k = (0, 0, 0.5)", "valence_spin_splitting_meV": 0, "valence_spin_splitting_coefficient_α_eV_Å": 0, "conduction_spin_splitting_meV": 0, "conduction_spin_splitting_coefficient_α_eV_Å": 0}, "structure": {"cell": {"a": 7.403, "b": 4.272, "c": 10.901, "beta": 102.38}, "sites": [["Rb", "2e", 0.0377, 0.25, 0.1613], ["Rb", "2e", 0.2209, 0.25, 0.5164], ["Rb", "2e", 0.5637, 0.25, 0.1655], ["H", "2e", 0.2368, 0.25, 0.9489], ["Cl", "2e", 0.653, 0.25, 0.6884], ["F", "2e", 0.8709, 0.25, 0.3572]], "relaxed_in": "r²SCAN+rVV10", "starting_structure": "a calculated one from the Alexandria database"}, "ground_state": {"method": "r²SCAN+rVV10", "program": "dft", "energy_above_hull_meV_per_atom": 28, "magnetic_order": "none"}, "notes_on_the_results": {"notes": ["Without the coupling, neither edge is a threefold level that lies clear of the other bands, so no split-off energy is given."]}, "run_times": {"this_property": ["r²SCAN single point, 2 runs (12 atoms): 13 s (30 k-points) and 27 s (120 k-points) on 4 vCPUs (Intel Xeon).", "r²SCAN single point with band energies (12 atoms, 30 k-points, bands at 85 k-points): 13 s on 16 vCPUs (Intel Xeon).", "r²SCAN single point with band energies, 2 runs (12 atoms, 30 k-points): 16 s (bands at 22 k-points) and 24 s (bands at 37 k-points) on 4 vCPUs (Intel Xeon).", "r²SCAN+SOC single point with band energies (12 atoms, 30 k-points, with a search for the band edges over many further k-points): 16 s on 16 vCPUs (Intel Xeon).", "Together these used 13 vCPU-minutes."]}}